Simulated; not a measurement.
{"material": "amorphous As₄₅Se₃₈S₁₇", "nominal_atomic_percent": {"As": 45.0, "S": 17.0, "Se": 38.0}, "how_its_cells_were_made": "A learned potential (a NEP) cooled 6 melts of about 100 atoms (starting temperature 1200 K) at 0.7 K/ps, under 0.3 GPa, and another, PET-MAD, annealed them. VASP, in r²SCAN+rVV10 without spin, then relaxed each glass's atoms and volume at 0 K. The melts were cooled under a load, which was chosen to bring six trial glasses near their measured densities. So fast a quench leaves more disorder than a real glass has, and the composition may really crystallise or unmix.", "cells": 6, "density": {"method": "The volume that VASP's r²SCAN+rVV10 gave after the learned potential's quench.", "known_error": "It was about 4% under the measured density in 32 chalcogenide glasses and films.", "g_per_cm3": 4.11}, "thermal_conductivity": {"method": "Calculated by the harmonic theory of Allen and Feldman, in r²SCAN+rVV10 without spin, by our plane-wave PAW DFT code. That relaxed each cell's atoms again at its volume, to 0.003 eV/Å, and found its force constants by perturbation theory, at 300 eV and Γ. They were interpolated to 4×4×4 wavevectors, with the long-ranged forces of the Born charges. A mode's diffusivity sums its couplings to the others by the heat flux, and we gave that sum's delta function a Gaussian's standard deviation of 0.42 to 0.46 meV, which is four spacings of the lower half of the modes. The modes have Bose–Einstein statistics, and the structure is frozen at every temperature. Anharmonicity, the long free paths of sound waves, any electrons' heat and a film's interfaces are left out.", "known_error": "It usually reads low, and it failed its check on changes. For about 35 chalcogenide glasses and films at room temperature, it gave a median of about 0.75 of the measured value, and 0.6 to 1.15 for eight in ten. Most bulk selenides read about 0.7, as did Ge₂Sb₂Te₅, the best-measured film, while one laboratory's films and two Te-rich glasses mostly read high. It followed the changes among bulk Ge–Ga–Se glasses, but among like tellurides it did worse than assuming none. Other temperatures are unchecked, and many such glasses soften or crystallise below 600 K.", "numerical_tests": "In tests on about ten chalcogenide cells, another k-point moved the value at 300 K by up to 4%, and the recommended 500 eV by about 1% at most. Leaving out the Born charges' forces lowered it by 2 to 6%. VASP's force constants, with our own sum, gave 7% more in one cell. Twice the atoms moved GeSe₂'s by −1 ± 3%.", "cautions": ["Some of these results are doubtful; see the notes after them."], "at_300_k_w_per_m_k": 0.154, "its_standard_error_over_the_cells": 0.004, "by_cell_at_300_k_w_per_m_k": {"1": 0.136, "2": 0.161, "3": 0.153, "4": 0.159, "5": 0.157, "6": 0.158}, "thermal_diffusivity_at_300_k_mm2_per_s": 0.111, "by_temperature_w_per_m_k": {"100 K": 0.138, "150 K": 0.147, "200 K": 0.151, "250 K": 0.153, "300 K": 0.154, "400 K": 0.155, "500 K": 0.156, "600 K": 0.156}, "notes_on_the_results": {"cautions": ["In cells 1, 2, 3 and 5, some interpolated modes away from Γ are imaginary, and are left out."]}}, "minimum_thermal_conductivity": {"method": "Cahill and Pohl's formula, for comparison, with the speeds of sound from Voigt's averages of VASP's r²SCAN+rVV10 elastic constants. For those a learned potential proposed how the ions follow a strain.", "known_error": "It reads high. For about 35 chalcogenides, the value at 300 K was a median 1.3 times the measured one, and 1.1 to 2.1 for eight in ten. Such cells' Young's moduli average about 14% under the measured ones, so the speeds are probably a little low.", "longitudinal_and_transverse_speeds_km_per_s": [2.32, 1.23], "at_300_k_w_per_m_k": 0.28, "at_high_temperature_w_per_m_k": 0.29}, "thermodynamics": {"method": "Our harmonic sums over the same r²SCAN+rVV10 modes of our DFT code, at constant volume.", "known_error": "They weren't checked against measurements. They leave out anharmonicity, expansion, the glass transition and the configurational entropy.", "heat_capacity_j_per_g_k": {"100 K": 0.237, "150 K": 0.288, "200 K": 0.314, "250 K": 0.329, "300 K": 0.338, "400 K": 0.347, "500 K": 0.352, "600 K": 0.354}, "vibrational_entropy_at_300_k_j_per_k_and_mole_of_atoms": 39.3, "zero_point_energy_mev_per_atom": 29.5}, "vibrations": {"method": "Our sums over the same harmonic r²SCAN+rVV10 modes and Allen–Feldman diffusivities of our DFT code, with the cells pooled. A participation ratio is 1 where all atoms share a mode's energy equally.", "known_error": "They weren't checked against measurements. In four cells of various glasses, VASP's wavenumbers agreed within about 5 cm⁻¹ (root mean square). So small a cell describes the lowest band poorly, and overstates a localised mode's participation ratio.", "columns": ["per cent of the modes", "their mean diffusivity in mm²/s", "per cent of the conductivity at 300 K", "their mean participation ratio at Γ", "per cent of the infrared intensity at Γ, by the Born charges of every cell"], "by_wavenumber_per_cm": {"0 to 50": [15.5, 0.305, 45.2, 0.46, 1.4], "50 to 100": [22.9, 0.157, 34.3, 0.43, 4.3], "100 to 150": [15.6, 0.072, 10.6, 0.3, 5.0], "150 to 200": [6.7, 0.016, 1.0, 0.09, 9.6], "200 to 250": [17.9, 0.035, 5.5, 0.17, 35.9], "250 to 300": [10.8, 0.025, 2.3, 0.15, 13.5], "300 to 350": [6.0, 0.016, 0.8, 0.04, 21.4], "350 to 400": [4.5, 0.01, 0.3, 0.04, 8.5], "400 to 450": [0.1, 0.007, 0.0, 0.02, 0.4]}}, "dielectric_response": {"method": "Perturbation theory in r²SCAN+rVV10 by our DFT code, on one shifted k-point, with the ions' part from the harmonic modes at Γ. One soft mode can dominate that part in a cell, so these are medians over every cell.", "known_error": "These weren't checked against measurements, and defect levels in a quenched cell's gap can inflate them. In 99 chalcogenide cells the electronic constant was a median 6% above that of a method in VASP, and the static one 9%. In cells 2 and 4, the program warned that the k-points may be too few for this response.", "electronic_dielectric_constant": 7.98, "static_dielectric_constant": 10.7, "mean_born_charges_e": {"As": 1.54, "S": -1.42, "Se": -1.17}}, "run_times": ["r²SCAN+rVV10 relaxation, perturbation theory with a field and Allen–Feldman sums in our DFT code, 6 runs (98 to 102 atoms): 804 to 1,027 s each on 16 vCPUs (AMD EPYC)."]}